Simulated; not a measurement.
{"formula": "Ac2TeSe2", "space_group": "P-3m1", "property": "effective masses", "method": {"name": "r²SCAN+rVV10 without spin–orbit coupling or phonons, as the bare bands' conductivity masses, averaged over each edge's carriers at 300 K", "program": "The DFT code and BoltzTraP2 26.3.1", "known_error": "In our tests against HSE06 with spin–orbit coupling, r²SCAN's mean masses were 8% off for the electrons of 12 semiconductors and 13% off for the holes of nine, which were mostly too light."}, "notes": ["A carrier's mass is the harmonic mean over directions.", "The distance to the next band is the least at one k-point, among the states within 0.1 eV of the edge.", "Spin–orbit coupling on its heavy atoms can change the masses markedly.", "The remaining notes are on the crystal's structure and ground state.", "The gap in r²SCAN+rVV10 is typically 20 to 30% too narrow, by our tests."], "values": {"electron_mass_mₑ": 0.46, "electron_masses_by_direction_mₑ": {"in the ab plane": 0.5, "along c": 0.38}, "electron_density_of_states_mass_mₑ": 0.96, "effective_density_of_conduction_states_at_300_K_per_cm3": 2.3e+19, "conduction_bottom_at": "M", "distance_to_the_next_conduction_band_eV": 1.08, "hole_mass_mₑ": 0.54, "hole_masses_by_direction_mₑ": {"in the ab plane": 0.7, "along c": 0.37}, "hole_density_of_states_mass_mₑ": 0.51, "effective_density_of_valence_states_at_300_K_per_cm3": 9.2e+18, "valence_top_at": "Γ", "distance_to_the_next_valence_band_eV": 0.45}, "structure": {"cell": {"a": 5.039, "c": 8.077}, "sites": [["Ac", "2d", "1/3", "2/3", 0.254], ["Te", "1a", 0, 0, 0], ["Se", "2d", "1/3", "2/3", 0.6403]], "relaxed_in": "r²SCAN+rVV10", "starting_structure": "a calculated one from the Alexandria database"}, "ground_state": {"method": "r²SCAN+rVV10", "program": "dft", "energy_above_hull_meV_per_atom": 18, "magnetic_order": "none"}, "run_times": {"this_property": ["r²SCAN+rVV10 single point with band energies, 2 runs (5 atoms, 75 k-points): 17 s (bands at 19 k-points) and 18 s (bands at 40 k-points) on 4 vCPUs (Intel Xeon).", "r²SCAN+rVV10 single point with band energies, 4 runs (5 atoms, 75 k-points): from 8 s (bands at 256 k-points) to 14 s (bands at 227 k-points) on 16 vCPUs, summing to 43 s.", "BoltzTraP2, band interpolation and Boltzmann transport (5 atoms, 5 bands, 502 irreducible k-points): 23 s on 4 vCPUs (Intel Xeon).", "Together these used 15 vCPU-minutes."]}}